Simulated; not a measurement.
{"formula": "B4C", "space_group": "R-3m", "property": "the gap in a hybrid whose exact exchange follows the crystal's screening at every distance", "method": {"name": "a range-separated dielectric-dependent hybrid, starting from the crystal as relaxed in r²SCAN", "program": "dft", "run_in": "DD-RSH-CAM", "in_general": "DD-RSH-CAM (Chen et al., 2018, Phys. Rev. Materials 2, 073803) has full exact exchange at short range, and at long range a share 1/ε∞, by r²SCAN. Elements beyond Ni bring spin–orbit coupling, except beside some lanthanides. Zero-point motion is omitted. On 37 semiconductors without O or Cu, at measured cells, its mean error was 0.16 eV, and plain HSE06's 0.22. Many oxides' gaps are 0.5 to 1 eV too wide. The DFT code gives the permittivity, the screening and the levels. Our own scripts fit the range, and find the band edges, taking levels between the k-mesh's points from a like hybrid of shorter range.", "caveats": ["This is the ideal B₁₂(CCC) structure that was first published. Real boron carbide has mostly B₁₁C icosahedra and C–B–C chains, and a model of that is calculated apart."]}, "notes": ["The DFT code calculated the crystal as relaxed in r²SCAN, with no atom moved, and made its orbitals self-consistent in the dielectric-dependent hybrid DD-RSH-CAM. Here its share of exact exchange falls from 100% at short range to 12.8% at long range, and the rest is PBE's. The share is half way down when two electrons are 0.32 Å apart."], "values": {"band_gap_by_DD-RSH-CAM_in_eV": 2.67, "excess_of_the_least_direct_gap_over_the_band_gap_by_DD-RSH-CAM_in_eV": 0.03, "electronic_permittivity_by_r²SCAN": 7.84, "inverse_range_of_the_screening_in_Å⁻¹": 1.48}, "structure": {"cell": {"a": 5.632, "c": 12.076}, "sites": [["B", "18h", 0.1079, 0.8921, 0.3861], ["B", "18h", 0.166, 0.834, 0.1404], ["C", "3a", 0, 0, 0], ["C", "6c", 0, 0, 0.1098]], "relaxed_in": "r²SCAN", "starting_structure": "a calculated one from the Materials Project"}, "notes_on_the_results": {"notes": ["The share at long range is the inverse of the electronic permittivity, which by perturbation theory in r²SCAN is 7.84, the mean of the principal values 7.30, 7.30 and 8.91.", "The inverse range, μ = 1.48 Å⁻¹, is fitted to the screening, as calculated at 476 wavevectors in the random-phase approximation on r²SCAN's bands.", "Band gap in DD-RSH-CAM, without spin–orbit coupling: 2.67 eV, indirect, from a point near k = (0.33, 0, 0.29) to a point near k = (0.54, 0, 0.17). At their nearest, the two edges' k-points lie 0.28 Å⁻¹ apart. The least direct gap is 2.70 eV, at the zone-boundary point k = (0.5, 0, 0.5). Here k is in the reciprocal axes of the conventional cell."]}, "run_times": {"this_calculation": ["r²SCAN DFPT permittivity and Born charges with their ground state (15 atoms, 175 k-points, 288-point k-mesh for the field's response in a reduced basis): 4.2 min on 16 vCPUs (Intel Xeon).", "RPA@r²SCAN dielectric matrix at one q-point with its ground state (15 atoms, 4 k-points, 993 empty bands, 150 eV screening cutoff): 23 s on 16 vCPUs (Intel Xeon).", "DD-RSH-CAM single point (15 atoms, 80 k-points): 25 s on 16 vCPUs (Intel Xeon).", "DD-RSH-CAM's screened stand-in single point with band energies (15 atoms, 80 k-points, bands at 5 k-points): 62 s on 16 vCPUs (Intel Xeon).", "Together these used 96 vCPU-minutes."]}}